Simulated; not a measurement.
{"formula": "CoF2", "space_group": "P4_2/mnm", "property": "relaxed structure and ground state", "method": {"name": "PBE", "program": "dft", "in_general": "The crystal is relaxed with density functional theory in a plane-wave PAW code, using PBE, a GGA functional, with spin. DFT starts from a learned potential's guess (PET-MAD or PET-OMat) where that lies near the starting structure, and from the starting structure too where the guess goes far. A few collinear magnetic orders are tried wherever a moment survives, and the relaxation keeps the starting symmetry unless such an order lowers it. All this is at 0 K, for perfectly ordered crystals, without zero-point energy, spin–orbit coupling, a Hubbard U or long-range dispersion forces."}, "values": {"volume_Å3_per_atom": 12.01, "density_g_per_cm3": 4.47, "formation_energy_eV_per_atom": -1.718, "band_gap_eV": 0.56, "least_direct_gap_eV": 0.65, "magnetic_order": "antiferromagnetic", "net_spin_moment_μB_per_formula_unit": 0.0, "largest_atomic_spin_moment_μB": 2.52}, "structure": {"cell": {"a": 4.736, "c": 3.213}, "sites": [["Co", "2a", 0, 0, 0], ["F", "4f", 0.3032, 0.3032, 0]], "relaxed_in": "PBE", "starting_structure": "a measured one from the Crystallography Open Database", "before_relaxation": {"space_group": "P4_2/mnm", "cell": {"a": 4.696, "c": 3.179}, "sites": [["Co", "2a", 0, 0, 0], ["F", "4f", 0.3034, 0.3034, 0]]}}, "measured": ["Measured at 293 K: a = 4.696 Å and c = 3.179 Å (O'Toole and Streltsov, Acta Crystallographica B, 2001; COD 2103614). The relaxed volume is 2.8% larger. In the measured cell, the relaxed fractional coordinates put every atom within 0.01 Å of its measured place."], "notes_on_the_results": {"notes": ["Relaxed CoF₂: space group P4_2/mnm, 6 atoms in the primitive cell, 12.01 Å³ per atom, 4.47 g/cm³", "Neighbours: Co has 6 F (2 at 2.03 and 4 at 2.08 Å) [CoF₆ octahedron, angles 79 to 101°]. F has 3 Co (1 at 2.03 and 2 at 2.08 Å). The shortest Co–Co distance is 3.21 Å.", "Formation energy: −1.718 eV per atom, from ferromagnetic hcp Co (space group P6_3/mmc) and F₂ molecules.", "Magnetism: antiferromagnetic, with no net moment. Spins are parallel out to 3.21 Å, and opposed in all of the Co–Co pairs at 3.71 Å and in none at 4.74 Å. The spins form alternating (100) layers, 2.4 Å apart. The moments within atomic spheres, whose radii are about 0.4 of each atom's shortest bond and so grow with it, are Co ±2.52 μB.", "This is the lowest state found from 11 collinear starts. On the structure relaxed from parallel spins, rougher runs with fewer k-points give the states these energies in meV per Co, by the share of Co–Co pairs that are opposed: this order (none at 3.24 Å, all at 3.71 Å and none at 4.72 Å), −20; half at 3.24 Å, 3/4 at 3.71 Å and 1/4 at 4.72 Å, −19.0; half at 3.24 Å, 3/4 at 3.71 Å and none at 4.72 Å, −18.3; all at 3.24 Å, half at 3.71 Å and half at 4.72 Å, −16.8; parallel, 0. With each relaxed and with the full k-points, this state lies 21 meV per Co below parallel spins. The list leaves out further states, from −15.4 up.", "Band gap (PBE): 0.56 eV, indirect, from M to A. The least direct gap is 0.65 eV, at a point near k = (0.22, 0.22, 0.5). Here k is in the reciprocal axes of the conventional cell."]}, "run_times": {"this_calculation": ["PBE single point, 20 runs: from 1 s (6 atoms, 160 k-points, light settings) to 40 s (24 atoms, 64 k-points, spin-polarised, light settings) on 4 vCPUs (AMD EPYC), summing to 3.3 min.", "PBE relaxation, 3 runs (spin-polarised): from 18 s (6 atoms, 250 k-points, 6 steps) to 44 s (12 atoms, 5×5×5 k-mesh, 7 steps) on 4 vCPUs (AMD EPYC), summing to 1.7 min.", "PBE single point with band energies, 2 runs (6 atoms, 512 k-points, spin-polarised): 18 s (bands at 47 k-points) and 20 s (bands at 267 k-points) on 4 vCPUs (AMD EPYC).", "Together these used 22 vCPU-minutes."]}}